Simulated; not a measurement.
{"formula": "CuMg2GaS4", "space_group": "I-42m", "property": "point defect", "of": {"defect": "N on S's site"}, "method": {"name": "r²SCAN supercell at one k-point, searched from several starting structures in PBEsol, corrected for its size, and set against HSE06's band edges", "program": "VASP 6.6.1, with our DFT code for the band edges and the permittivity, and pydefect 0.10.1 for the correction", "known_error": "Twenty-four acceptors' levels were 0.26 eV from measured ones on average, and mostly too deep, and localised holes were up to 0.8 eV too deep; formation energies were 0.5 eV off for Schottky and Frenkel pairs, nearly all in halides, and a like calculation of neutral oxygen vacancies was 0.8 eV off."}, "notes": ["Charges from +1 to −1 were calculated, in a supercell of 48 atoms whose images lie 10.3 Å apart. There, at one mean-value k-point, away from Γ, VASP relaxed nine defect structures with PBEsol, and then, with r²SCAN, the best at each charge that the defect held. A relaxation stops, often at its first step in the second functional, once it is predicted to gain under 4 meV more in the first or 8 meV in the second, and that gain is counted. One that runs out of steps may have up to 50 meV left. The size correction (after Kumagai and Oba) uses a static permittivity of 7.5 to 7.7 by axis.", "N₂ is taken as no richer than at 1000 K and 1 bar, and all else is at 0 K.", "The remaining notes are on the crystal's structure and ground state.", "r²SCAN puts Cu's and Ag's filled d levels too high, so such a compound's gap is typically 0.6 to 1.1 eV too narrow, and can close."], "caution": "Some of these results are doubtful; see the notes after them.", "values": {"host_band_gap_eV": 2.96, "stable_charges": [0, -1], "further_charges_may_be_stable": true, "transition_levels": [{"charges": "0/-1", "above_valence_band_eV": 1.04, "below_conduction_band_eV": 1.92, "kind": "hole localised at the defect"}], "formation_energy_with_fermi_level_at_valence_band_top_eV": {"0": 2.39, "-1": 3.43}, "formation_energy_with_fermi_level_in_mid_gap_eV": 1.95, "growth_for_these_energies": {"favours_the_defect": "most", "chemical_potentials_from_elements_at_0_K_eV": {"N": -1.03, "S": -1.25}, "in_equilibrium_with": ["the phases into which the crystal would decompose, in its place", "N₂ gas at 1000 K and 1 bar", "solid CuGaS₂ from the Materials Project", "solid Cu₃Ga from the Materials Project", "solid GaS from the Materials Project"]}, "unpaired_electrons": {"0": 1, "-1": 0}, "capture_of_a_carrier": {"charge_before": 0, "captures": "electron", "zero_phonon_line_eV": 1.92, "relaxation_energy_eV": 0.3, "mean_phonon_energy_meV": 50, "huang_rhys_factor": 5.9, "classical_barrier_to_nonradiative_capture_eV": 2.21, "emission_peak_if_radiative_eV": 1.62, "emission_width_at_300_K_eV": 0.33}}, "structure": {"cell": {"a": 5.494, "c": 10.919}, "sites": [["Cu", "2a", 0, 0, 0], ["Mg", "4d", 0, 0.5, 0.25], ["Ga", "2b", 0, 0, 0.5], ["S", "8i", 0.2464, 0.2464, 0.384]], "relaxed_in": "r²SCAN", "starting_structure": "a calculated one, made by putting other elements into a structure from the Materials Project or the Crystallography Open Database and relaxing it with the learned potential PET-OMat"}, "ground_state": {"method": "r²SCAN", "program": "our DFT code", "energy_above_hull_meV_per_atom": 38, "magnetic_order": "none"}, "notes_on_the_results": {"notes": ["Aligned by the mean electrostatic potential, HSE06's valence-band top lies 0.77 eV below r²SCAN's, and its conduction-band bottom 0.13 eV above r²SCAN's, whose gap is 2.06 eV with the supercell's settings. Unless it is said below, a deep level stays put while those edges move, so its depth changes by that edge's shift.", "At the level (0/−1) the hole is localised on a single Cu (one with 1 N and 3 S neighbours). Its energy is taken from the orbital that it empties, in the distorted cell with that orbital filled, since r²SCAN would spread it out, and moves with the valence-band top from r²SCAN to HSE06. It isn't known whether the defect can turn positive, since no starting structure put a second hole into the first one's distortion.", "At a charge of −1, it has 1 Ga at 1.88 Å, 1 Cu at 2.01 Å and 2 Mg at 2.02 Å, where S had 1 Ga at 2.30 Å, 1 Cu at 2.34 Å and 2 Mg at 2.43 Å. At a charge of 0 the defect has the localised hole. 74% of its orbital is on one Cu, with 11% on one N nearby. The Cu's bond to N, of 2.01 Å, shortens by 0.10 Å, and its 3 bonds to S, of 2.47 to 2.50 Å, change by between −0.06 and +0.32 Å. The Cu moves 0.26 Å relative to those neighbours.", "These energies put the crystal 38 meV per atom above its competing phases of other formulas, so it is taken as level with them, which narrows the chemical potentials' range or fixes them.", "At a charge of 0 the defect can capture an electron from the conduction-band bottom, which frees 1.92 eV. The atoms then move, by 2.4 amu^½ Å in mass-weighted distance, and give 0.30 eV to phonons, so the emission peaks at 1.62 eV. Of that relaxation, 0.11 eV is the correction for the cell's size, mostly for the ions' polarisation beyond it. The motion and its forces are only those within the cell. By the forces that set off that motion, the phonons' mean energy is 50 meV, and so the Huang–Rhys factor is 5.9. That makes the band 0.29 eV wide at half its height in the cold, and 0.33 eV at 300 K. The two states' parabolas cross 2.2 eV up, which is the classical barrier to capture without light. Any error in HSE06's gap passes into these energies. Stiff modes rule the phonons' mean energy, so the Huang–Rhys factor is a lower bound. In our tests in GaN, this method's emission peaks were 0.15 to 0.9 eV too low.", "Only the nearest neighbours are listed, so longer bonds may be left out. HSE06 often makes so wide a gap too narrow, by a few tenths of an eV or, in the widest, by over 2 eV, so levels may lie further from one edge or both than is given, and one just inside the true gap may be missed. The edges' error also passes into the formation energies of charged states, and of those with a shallow or localised carrier."]}, "run_times": {"this_property": ["Our DFT code, r²SCAN single point (8 atoms, 75 k-points): 9 s on 4 vCPUs (Intel Xeon Platinum 8124M).", "Our DFT code, HSE06 single point with band energies (8 atoms, 75 k-points, bands at 2 k-points): 36 s on 16 vCPUs (AMD EPYC).", "Our DFT code, r²SCAN single point with band energies (8 atoms, 147 k-points, bands at 4 k-points): 6 s on 4 vCPUs (Intel Xeon 6975P-C).", "Our DFT code, r²SCAN DFPT Γ-point phonons, permittivity and Born charges with their ground state (8 atoms, 5×5×5 k-mesh, further k-points of its own for the field's response): 28 s on 16 vCPUs (AMD EPYC).", "pydefect, finite-size charge corrections, 16 runs: 2 to 4 s each on 4 vCPUs (AMD EPYC), summing to 46 s.", "Its runs, timed or not, include those on the perfect crystal, and any on an element, but not those behind its hull of competing phases."]}}